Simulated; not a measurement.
{"formula": "C16H21N3", "space_group": "Cc", "property": "relaxed structure and formation energy", "method": {"name": "r²SCAN+rVV10", "program": "dft", "known_error": "On molecular and organic crystals with hydrogen in our tests, none with a Hubbard U, it put 14 formation energies 0.1 eV per atom below their measured enthalpies, and made volumes 5% too small, on average. Its competing phases and elements may have used any of our builds. Put on one zero, their energies agreed within 0.13 meV per atom in nine of ten, but about one magnetic run in fifty ended in another state."}, "notes": ["The hull is built from a list of measured and predicted phases of these elements, in the same method. Most of those were relaxed by a learned potential and then loosely by DFT, which in a few left the potential's cell as it was.", "The formation energy leaves out zero-point energy, which matters with so much hydrogen.", "The cohesive energy is relative to free atoms, and not to free molecules.", "An organic compound can lie far above the hull and still keep, since its bonds change only over high barriers.", "The groups are judged by their atoms' distances, and leave out bonds to metals.", "A label such as C1 counts that element's sites, in the structure's order.", "The formation energy is relative to graphite, H₂ molecules and N₂ molecules.", "Our list of phases has no other structure of this formula, so none was compared.", "In a crystal of molecules, the gap in r²SCAN+rVV10 was typically 35 to 45% narrower than by G₀W₀ in our tests."], "values": {"formation_energy_eV_per_atom": -0.054, "energy_above_hull_meV_per_atom": 152, "cohesive_energy_eV_per_atom": 4.72, "band_gap_eV": 3.24, "gap_is_direct": false, "least_direct_gap_eV": 3.27, "density_g_per_cm3": 1.23, "volume_Å3_per_atom": 8.65, "magnetic_order": "none", "covalent_groups_of_non_metals_per_formula_unit": {"C16H21N3": 1}, "dimensions_of_bonding": 0, "is_polar": true, "nearest_neighbours_Å": {"C–H": 1.08, "C–N": 1.34}, "neighbours": {"C1 and C3": "2 H at 1.09 to 1.10 Å (105 to 107° apart), 1 N at 1.45 to 1.46 Å and 1 C at 1.51 Å (N–C–C 113 to 116°)", "C2, C5, C11, C13, C15 and C16": "1 H at 1.08 Å and 2 C at 1.38 to 1.40 Å (C–C–C 118 to 119°)", "C4 and C12": "1 H at 1.09 Å, 1 N at 1.34 Å and 1 C at 1.39 Å (N–C–C 123 to 124°)", "C6": "1 N at 1.49 Å and 3 C (2 at 1.53 and 1 at 1.54 Å)", "C7 and C9": "1 N at 1.34 Å and 2 C at 1.39 to 1.51 Å", "C8, C10 and C14": "3 H at 1.09 Å and 1 C at 1.53 to 1.54 Å", "H1, H2, H3, H4, H5, H6, H7, H8, H9, H10, H11, H12, H13, H14, H15, H16, H17, H18, H19, H20 and H21": "1 C at 1.08 to 1.10 Å", "N1": "3 C (1 at 1.45, 1 at 1.46 and 1 at 1.49 Å)", "N2 and N3": "2 C at 1.34 Å (118° apart)"}, "lowest_mixture_of_other_formulas": [{"formula": "CH4", "space_group": "I-43m", "share_of_atoms": 0.375, "formation_energy_eV_per_atom": -0.258, "structure_is_from": "the Materials Project"}, {"formula": "C", "share_of_atoms": 0.325}, {"formula": "NH3", "space_group": "P2_13", "share_of_atoms": 0.3, "formation_energy_eV_per_atom": -0.365, "structure_is_from": "the Materials Project"}], "energy_above_that_mixture_meV_per_atom": 152}, "structure": {"cell": {"a": 6.048, "b": 17.366, "c": 13.367, "beta": 99.56}, "sites": [["C", "4a", 0, 0.0341, 0], ["C", "4a", 0.0379, 0.3544, 0.3594], ["C", "4a", 0.0412, 0.0716, 0.6162], ["C", "4a", 0.0519, 0.2097, 0.1537], ["C", "4a", 0.1079, 0.3969, 0.2823], ["C", "4a", 0.1049, 0.0935, 0.4391], ["C", "4a", 0.1035, 0.099, 0.067], ["C", "4a", 0.2241, 0.1682, 0.4767], ["C", "4a", 0.2276, 0.1004, 0.6971], ["C", "4a", 0.2352, 0.0574, 0.3623], ["C", "4a", 0.2804, 0.2238, 0.1773], ["C", "4a", 0.3125, 0.165, 0.8486], ["C", "4a", 0.3358, 0.1082, 0.0876], ["C", "4a", 0.3647, 0.3882, 0.8871], ["C", "4a", 0.4254, 0.1716, 0.1429], ["C", "4a", 0.4513, 0.0804, 0.6998], ["H", "4a", 0.0172, 0.0491, 0.9223], ["H", "4a", 0.1055, 0.3205, 0.6578], ["H", "4a", 0.1542, 0.3368, 0.4262], ["H", "4a", 0.1362, 0.2002, 0.5285], ["H", "4a", 0.1495, 0.0078, 0.3237], ["H", "4a", 0.2334, 0.2052, 0.4115], ["H", "4a", 0.2569, 0.0994, 0.304], ["H", "4a", 0.2839, 0.4105, 0.2858], ["H", "4a", 0.2505, 0.1997, 0.9058], ["H", "4a", 0.2653, 0.3629, 0.9401], ["H", "4a", 0.278, 0.4398, 0.854], ["H", "4a", 0.3449, 0.2739, 0.2209], ["H", "4a", 0.3189, 0.4672, 0.5026], ["H", "4a", 0.3947, 0.1568, 0.5151], ["H", "4a", 0.3679, 0.3469, 0.8258], ["H", "4a", 0.4008, 0.0387, 0.3999], ["H", "4a", 0.4425, 0.0668, 0.0582], ["H", "4a", 0.4157, 0.3823, 0.0993], ["H", "4a", 0.4335, 0.2508, 0.6794], ["H", "4a", 0.4566, 0.474, 0.1524], ["H", "4a", 0.4979, 0.0473, 0.6379], ["N", "4a", 0.111, 0.0393, 0.526], ["N", "4a", 0.1598, 0.1429, 0.77], ["N", "4a", 0.4629, 0.351, 0.5998]], "relaxed_in": "r²SCAN+rVV10", "before_relaxation": {"source": "a measured one from the Crystallography Open Database", "space_group": "Cc", "cell": {"a": 6.181, "b": 17.95, "c": 13.708, "beta": 100.24}, "sites": [["C", "4a", 0, 0.0338, 0], ["C", "4a", 0.021, 0.3521, 0.3507], ["C", "4a", 0.0393, 0.0677, 0.6153], ["C", "4a", 0.0567, 0.2041, 0.1469], ["C", "4a", 0.0913, 0.3944, 0.2795], ["C", "4a", 0.096, 0.091, 0.4421], ["C", "4a", 0.1038, 0.0966, 0.0642], ["C", "4a", 0.2117, 0.1633, 0.4789], ["C", "4a", 0.2195, 0.0981, 0.6942], ["C", "4a", 0.2208, 0.057, 0.3665], ["C", "4a", 0.2786, 0.2176, 0.1702], ["C", "4a", 0.3006, 0.1642, 0.8393], ["C", "4a", 0.3303, 0.1061, 0.0846], ["C", "4a", 0.3597, 0.3923, 0.8917], ["C", "4a", 0.4188, 0.1672, 0.138], ["C", "4a", 0.4396, 0.0801, 0.6998], ["H", "4a", 0.0066, 0.0449, 0.9313], ["H", "4a", 0.0702, 0.3257, 0.6522], ["H", "4a", 0.1195, 0.3348, 0.4054], ["H", "4a", 0.1318, 0.1875, 0.5239], ["H", "4a", 0.1403, 0.0152, 0.3351], ["H", "4a", 0.218, 0.1955, 0.4235], ["H", "4a", 0.2374, 0.0937, 0.3173], ["H", "4a", 0.2396, 0.4059, 0.2845], ["H", "4a", 0.253, 0.1935, 0.8874], ["H", "4a", 0.2776, 0.3742, 0.94], ["H", "4a", 0.2926, 0.437, 0.862], ["H", "4a", 0.3326, 0.2594, 0.2066], ["H", "4a", 0.3463, 0.47, 0.5059], ["H", "4a", 0.3582, 0.1525, 0.5125], ["H", "4a", 0.3606, 0.3551, 0.8414], ["H", "4a", 0.3633, 0.0409, 0.3994], ["H", "4a", 0.4218, 0.0713, 0.0623], ["H", "4a", 0.4339, 0.3927, 0.0951], ["H", "4a", 0.4624, 0.2617, 0.6685], ["H", "4a", 0.4634, 0.4713, 0.1447], ["H", "4a", 0.4848, 0.0513, 0.6508], ["N", "4a", 0.1087, 0.0378, 0.527], ["N", "4a", 0.1498, 0.1403, 0.7626], ["N", "4a", 0.467, 0.3548, 0.5954]]}}, "measured": ["Measured at an unlisted temperature: a = 6.181 Å, b = 17.950 Å, c = 13.708 Å and β = 100.24° (Mambanda et al., Acta Crystallographica E, 2009; COD 2220842). The relaxed volume is 7.5% smaller. In the measured cell, the relaxed fractional coordinates put every atom but H within 0.15 Å of its measured place, and every H within 0.33 Å. A measured place of H is often rough, above all where it was found with X-rays, which hardly see H and put it too near the atom that it is bonded to."], "notes_on_the_results": {"notes": ["DFT reaches this structure both by itself and after a learned potential has taken the relaxation's first steps. No distortion of lower symmetry was looked for, except any that an order of spins or orbitals brings, so the crystal may be unstable against one.", "Its volume ends 7% smaller than in the measured structure from which it began. The calculation leaves out thermal and zero-point expansion.", "The strongest bonds, judged by their lengths, form separate C₁₆H₂₁N₃ groups, and the shortest contact between those is H–H at 2.23 Å. Between atoms other than H it is C–C at 3.32 Å.", "No moments survive from a start with parallel spins.", "The band gap is indirect, from a point near k = (0.23, 0, −0.21) to the zone-boundary point k = (0, 1, 0). The least direct gap lies at a point near k = (0, 0.64, 0). Here k is in the reciprocal axes of the conventional cell."]}, "run_times": {"relaxation_and_ground_state": ["The learned potential PET-MAD, first guess at the structure, which DFT may not use (80 atoms): 33 s on 4 vCPUs (Intel Xeon).", "r²SCAN+rVV10 single point, 2 runs (80 atoms, 16 k-points, spin-polarised): 17 to 26 s each on 16 vCPUs (AMD EPYC).", "r²SCAN+rVV10 relaxation, 3 runs (80 atoms): from 23 s (12 k-points, 12 steps) to 39 s (16 k-points, 12 steps) on 16 vCPUs (AMD EPYC), summing to 94 s.", "r²SCAN+rVV10 single point with band energies, 2 runs (80 atoms, 16 k-points): 25 s (bands at 31 k-points) and 32 s (bands at 52 k-points) on 16 vCPUs (AMD EPYC).", "Together these used 54 vCPU-minutes."]}}